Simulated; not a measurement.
{"material": "Im-3m Cr(110) on F-43m NbFeSb(110)", "family": "metals on semiconductors and insulators", "design": {"substrate": "NbFeSb", "film": "Cr", "fit": 1}, "method": "One abrupt interface between two stoichiometric slabs in vacuum, at 0 K, with the film strained to the substrate. Indices are on the axes of each space group's standard setting. Each crystal was relaxed beforehand in r²SCAN+rVV10 in VASP. The learned potential PET-MAD ranked its faces and endings, and with D3 chose the arrangement, and but for magnetic metals and some other magnets set the film's thinning and inner displacements and each slab's far face, which DFT holds as they are. r²SCAN+rVV10 in our DFT code (PAW, 480 eV, dipole correction) relaxed up to 6 Å on each side of the interface, and the same atoms of each slab alone, for up to three pairs of endings. The values are those of the pair with the highest work of separation less the cost of its two cuts, which is the potential's less what the bare slabs gain in DFT. NbFeSb, which isn't taken to be a magnet, has no spin as a bare slab in those relaxations. Where that lowers it, the joined cell is also started from the lowest slab's spins, in both directions. Each cell's lowest state counts, and those single points give the energies and the levels. Band edges are those of the unstrained bulk crystals in HSE06, plus any spin–orbit shift, lined up by the atoms' potentials in each slab's middle, and followed to the interface along any field there. The spin–orbit shifts of NbFeSb are from r²SCAN in VASP.", "check_against_measurements": {"summary": "The barriers were compared with published measurements on 249 pairs, whatever face was measured and with a pair's two barriers related by its measured gap, and were 0.45 eV off for electrons and 0.53 for holes (root mean square), with the largest misses on wide gaps. Their differences between two substrates under one metal beat predicting none, though for electrons only narrowly without the gaps of over 5 eV, but those between two metals on one substrate didn't: they were 0.44 eV off against 0.38, though 70% of those measured at 0.2 eV or more had the right sign. The works were compared with those of 62 pairs, mostly from liquid drops on ceramics or glass and then raised by 28% (the median by which the solid metals' calculated surface energies exceed their liquids' measured surface tensions), and were 0.76 J/m² too high on average, most of all on nitrides, SiC and diamond, and their differences were worse than predicting none (1.04 against 0.54 J/m²). The dipole is unchecked. Where two metals' barriers were calculated to differ by 0.65 eV or more, the measured difference was typically a third of that, so a ranking of metals is the calculation's, and may not hold in real contacts. The 25 electron barriers that were calculated at 0.6 eV or less, with 1.5 eV or more for holes, were 0.5 eV too low on average. About a fifth of the library was added after this comparison: most of its magnets, ordered alloys and semimetals, every crystal of over 24 atoms, and those with Pr, Nd or a noble gas. Eleven electron barriers with those metals, seven of them Cr's, were then 0.77 eV off, or 0.43 without Cr on BN, which was 2.2 eV too low. Three more were stopped unfinished.", "properties": {"electron barrier": {"bar": "missed, with an error in a change of substrate of 0.63 eV, against a bar of 0.40 and 1.31 for predicting no change", "least_change_taken_as_resolved": "0.65 eV"}, "hole barrier": {"bar": "missed, with an error in a change of substrate of 0.80 eV, against a bar of 0.40 and 1.71 for predicting no change", "least_change_taken_as_resolved": "0.8 eV"}}, "failed": {"a barrier's change between two metals on one substrate": "an error of 0.44 eV, against a bar of 0.40 and 0.38 for predicting no change", "work of separation": "an error in a change of 1.04 J/m², against a bar of 0.45 and 0.54 for predicting no change"}}, "known_limit": "Against measurements of liquid metals on crystals with a gap, this method's works of separation did worse than predicting no change. They are those of ideal, clean faces, and can be many times the measured ones, above all on diamond, SiC and nitrides. Our DFT code often warns that a k-mesh, which is shifted off Γ, lacks the crystal's symmetry. For 107 bulk crystals with that warning, the HSE06 gaps were within 0.1 eV of VASP's. Its effect on the slabs is untested.", "warnings": ["r²SCAN makes chromium's moments several times too large, and its real order is a spin-density wave, so these values needn't be real chromium's.", "Chromium's calculated lattice constant is 2.3% over the measured one, so the strains aren't real chromium's.", "Nothing tests how far the two crystals would react in time, or whether this interface could be grown. Other faces, endings or oxygen contents can give very different values."], "caution": "Some of these results are doubtful; see the notes after them.", "substrate": {"formula": "NbFeSb", "space_group": "F-43m", "lattice_lengths_A": [5.91, 5.91, 5.91], "face": "(110)", "cells_in_the_ending": 1, "outer_planes_before_relaxing": "NbFeSb, NbFeSb at 2.1 Å", "on_the_relaxed_bare_face": "each element's outermost atom lies at a depth of 0.0 Å for Sb, 0.3 Å for Nb and 0.3 Å for Fe", "hse06_gap_eV": 1.26, "r2scan_rvv10_gap_without_spin_orbit_coupling_eV": 0.75, "spin_orbit_coupling_included": true, "bare_ionisation_energy_eV": 4.86, "bare_electron_affinity_eV": 3.6}, "film": {"formula": "Cr", "space_group": "Im-3m", "lattice_lengths_A": [2.951, 2.951, 2.951], "face": "(110)", "cells_in_the_ending": 1, "outer_planes_before_relaxing": "Cr₂, Cr₂ at 2.1 Å", "space_group_note": "The group is that without the spins. The cell was relaxed in a magnetic order of lower symmetry.", "note": "The lattice lengths are the unstrained crystal's, and the bare levels the strained film's.", "bare_work_function_eV": 4.78}, "fit": "2 cells of Cr(110) on 1 of NbFeSb(110), with [1-10] along [1-10], in 24.7 Å² and 57 atoms; the film is strained by +0.1% and +0.1% in the plane and −0.2% along its normal", "values": {"electron_barrier_eV": 0.4, "hole_barrier_eV": 0.86, "work_of_separation_J_per_m2": 4.25, "shortest_distance_across_A": 2.54, "interface_dipole_eV": 0.78}, "standard_errors": {}, "definitions": {"electron_barrier_eV": "The substrate's conduction edge less the Fermi level.", "hole_barrier_eV": "The Fermi level less the substrate's valence edge.", "work_of_separation_J_per_m2": "The energy to part the interface into two relaxed slabs, with the film still strained.", "shortest_distance_across_A": "The shortest distance between an atom of the substrate and one of the film.", "interface_dipole_eV": "How far joining raises the film's levels against the substrate's, from where a common vacuum level puts them."}, "search": ["the learned potential PET-MAD, with D3's dispersion, relaxed 32 placings, and has a work of separation of 4.90 J/m² for this one", "NbFeSb ends, before relaxing and in one cell of its face, in NbFeSb, NbFeSb at 2.1 Å", "Cr ends, before relaxing and in one cell of its face, in Cr₂, Cr₂ at 2.1 Å", "the potential has no spin, and was given V in place of Cr", "in the search, magnetic Cr kept its bulk's structure throughout"], "other_endings": [], "bonding": "shortest distance across 2.54 Å (Cr–Fe, the film's atom first); contacts within 1.17 times their covalent radii and 0.7 Å of both atoms' shortest: Cr–Fe 16.2 per nm² at 2.54–2.97 Å, Cr–Nb 16.2 per nm² at 2.69–3.07 Å, Cr–Sb 16.2 per nm² at 2.69–3.01 Å", "magnetism": ["bulk Cr is antiferromagnetic, with 2.7 µB on Cr, which came lowest from 3 collinear starts in VASP's r²SCAN before it was relaxed, by 293 meV for each magnetic atom; longer and non-collinear orders weren't tried, and the real crystal's may differ", "in our DFT code, by Hirshfeld's partition and not in VASP's spheres, its magnetic atoms nearest the interface have 2.3 to 2.6 µB on Cr, against 3.0 µB on Cr at the bare face; inside the slab they have 2.4 µB on Cr", "Cr's cells are counted as magnetic ones, and its slab's moments needn't cancel", "in their lowest states, the joined cell has −0.1 µB, and its parts −0.2"], "moments_of_the_structures_atoms_bohr_magnetons": [0.55, -1.29, -0.0, 0.19, 0.43, 0.03, -0.05, 0.1, -0.0, -0.0, -0.06, -0.0, 0.01, 0.0, 0.0, -0.0, 0.01, 0.0, 0.0, -0.0, 0.0, -0.0, -0.04, -0.0, -0.03, 0.08, -0.0, 0.11, 0.19, 0.02, 0.53, -1.35, 0.03, 3.05, -3.05, 2.45, -2.46, 2.43, -2.42, 2.42, -2.4, 2.32, -2.4, 2.58, -2.3, 3.05, -3.04, 2.45, -2.46, 2.42, -2.43, 2.41, -2.42, 2.36, -2.43, 2.64, -2.38], "structure": {"cell_A": [[4.179, 0.0, 0.0], [0.0, 5.91, 0.0], [0.0, 0.0, 48.0]], "symbols": "Nb Fe Sb Nb Fe Sb Nb Fe Sb Nb Fe Sb Nb Fe Sb Nb Fe Sb Nb Fe Sb Nb Fe Sb Nb Fe Sb Nb Fe Sb Nb Fe Sb Cr Cr Cr Cr Cr Cr Cr Cr Cr Cr Cr Cr Cr Cr Cr Cr Cr Cr Cr Cr Cr Cr Cr Cr", "substrate_atoms": 33, "positions_from_the_learned_potential_A": [[4.18, 0.05, 7.45], [2.09, 1.48, 7.51], [4.18, 3.04, 7.16], [2.09, 2.96, 9.35], [0.0, 4.49, 9.42], [2.09, 0.0, 9.49], [0.0, 0.02, 11.55], [2.09, 1.49, 11.56], [4.18, 2.97, 11.49], [2.09, 2.96, 13.61], [0.0, 4.43, 13.61], [2.09, 5.91, 13.61], [0.0, 0.0, 15.7], [2.09, 1.48, 15.7], [0.0, 2.96, 15.7], [2.09, 2.96, 17.79], [0.0, 4.43, 17.79], [2.09, 0.0, 17.79], [0.0, 0.0, 19.88], [2.09, 1.48, 19.88], [0.0, 2.96, 19.88], [2.09, 2.96, 21.97], [0.0, 4.43, 21.97], [2.09, 0.0, 21.97], [0.0, 5.9, 24.07], [2.09, 1.48, 24.06], [4.18, 2.95, 24.05], [2.09, 2.96, 26.14], [4.18, 4.43, 26.08], [2.09, 0.02, 26.16], [4.18, 0.08, 28.19], [2.09, 1.49, 28.35], [0.0, 3.07, 28.22], [0.0, 0.08, 40.84], [2.09, 1.56, 40.84], [2.09, 0.08, 38.76], [0.0, 1.56, 38.76], [0.0, 0.08, 36.68], [2.09, 1.56, 36.68], [2.09, 0.08, 34.59], [0.0, 1.56, 34.59], [0.0, 0.08, 32.51], [2.09, 1.56, 32.51], [2.09, 0.08, 30.43], [0.0, 1.56, 30.43], [0.0, 3.04, 40.84], [2.09, 4.51, 40.84], [2.09, 3.04, 38.76], [0.0, 4.51, 38.76], [0.0, 3.04, 36.68], [2.09, 4.51, 36.68], [2.09, 3.04, 34.59], [0.0, 4.51, 34.59], [0.0, 3.04, 32.51], [2.09, 4.51, 32.51], [2.09, 3.04, 30.43], [0.0, 4.51, 30.43]], "relaxed_positions_A": [[4.18, 0.05, 7.45], [2.09, 1.48, 7.51], [4.18, 3.04, 7.16], [2.09, 2.96, 9.35], [0.0, 4.49, 9.42], [2.09, 0.0, 9.49], [0.0, 0.02, 11.55], [2.09, 1.49, 11.56], [4.18, 2.97, 11.49], [2.09, 2.96, 13.61], [0.0, 4.43, 13.61], [2.09, 5.91, 13.61], [0.0, 0.0, 15.7], [2.09, 1.48, 15.7], [0.0, 2.96, 15.7], [2.09, 2.96, 17.79], [0.0, 4.43, 17.79], [2.09, 0.0, 17.79], [0.0, 0.0, 19.88], [2.09, 1.48, 19.88], [0.0, 2.96, 19.88], [2.09, 2.96, 21.97], [0.0, 4.43, 21.97], [2.09, 0.0, 21.97], [-0.0, 5.91, 24.05], [2.09, 1.48, 24.06], [4.18, 2.95, 24.04], [2.09, 2.98, 26.13], [4.18, 4.44, 26.1], [2.09, 0.02, 26.15], [4.18, 0.05, 28.2], [2.09, 1.48, 28.35], [0.0, 3.07, 28.23], [0.0, 0.08, 40.85], [2.09, 1.56, 40.85], [2.09, 0.08, 38.76], [0.0, 1.56, 38.76], [0.0, 0.08, 36.68], [2.09, 1.56, 36.68], [2.09, 0.08, 34.6], [0.0, 1.56, 34.59], [0.0, 0.08, 32.53], [2.09, 1.55, 32.5], [2.09, 0.04, 30.45], [0.0, 1.51, 30.46], [0.0, 3.04, 40.85], [2.09, 4.51, 40.85], [2.09, 3.04, 38.76], [0.0, 4.51, 38.76], [0.0, 3.04, 36.68], [2.09, 4.51, 36.68], [2.09, 3.03, 34.6], [0.0, 4.51, 34.6], [0.0, 3.03, 32.52], [2.09, 4.5, 32.53], [2.09, 3.03, 30.4], [0.0, 4.53, 30.49]], "largest_force_eV_per_A": 0.025}, "spins_of_the_non_magnet": ["from parallel spins, NbFeSb's bare slab keeps up to 1.3 µB on Fe, by Hirshfeld's partition, and 0.2 µB in all, and lies 0.24 J/m² below its state with no spin", "from that slab's spins, the joined cell gains next to nothing"], "notes_on_the_results": {"warnings": ["The slab of NbFeSb carries a field, by which its levels are put 0.24 eV lower at the interface than in its middle. The values are less sure for that.", "Alone, the slab of NbFeSb has states deep in its gap, as a face that isn't fully reconstructed does. Its bare levels, the dipole and the work may therefore be far from a real surface's, and so may the line-up where the crystals hardly bond.", "The atoms weren't relaxed again with those spins, and only a few collinear starts were tried. r²SCAN often favours magnetism too much, and the real crystal may have none.", "These values can't be compared with those of a calculation that gives NbFeSb no spin.", "The comparison with measurements was made on an earlier build than these single points, and wasn't repeated on theirs."]}, "run_times": ["structure search with the learned potential PET-MAD and D3 (57 atoms): 92 s on 16 vCPUs (AMD EPYC).", "r²SCAN+rVV10 potentials and edges of a bulk crystal in our DFT code (3 atoms): 3 s on 16 vCPUs (AMD EPYC).", "HSE06 band edges of a bulk crystal in our DFT code (3 atoms): 11 s on 16 vCPUs (AMD EPYC).", "r²SCAN+rVV10 relaxation of a slab in our DFT code, 3 runs (24 to 57 atoms): 17 to 697 s each on 16 vCPUs (AMD EPYC, Intel Xeon).", "r²SCAN+rVV10 single point of a slab in our DFT code, 3 runs (24 to 57 atoms): 9 to 665 s each on 16 vCPUs (AMD EPYC).", "r²SCAN+rVV10 single point of a slab in our DFT code (33 atoms): 79 s on 8 vCPUs (AMD EPYC).", "r²SCAN+rVV10 single point of a slab, with spin, in our DFT code, 6 runs (33 to 57 atoms): 184 to 424 s each on 16 vCPUs (AMD EPYC, Intel Xeon).", "r²SCAN+rVV10 single point of a slab, with spin, in our DFT code (24 atoms): 11 s on 8 vCPUs (AMD EPYC).", "potentials and band edges of a bulk crystal in our DFT code, in r²SCAN+rVV10 (3 atoms): 3 s on 16 vCPUs (AMD EPYC).", "HSE06 band edges of NbFeSb, at listed points and over the zone, in our DFT code (3 atoms): 15 s on 16 vCPUs (AMD EPYC)."]}